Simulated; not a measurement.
{"formula": "C18H19N", "space_group": "C2", "property": "orbital make-up of the electronic states", "method": {"name": "r²SCAN+rVV10, with Löwdin's projections of the states", "program": "our DFT code", "known_error": "In our tests on 61 crystals, our DFT code and VASP agreed within 0.05 eV on a centre and 1 point on a share nine times in ten, but another choice of orbitals often changes a share by 10 to 60% of itself, and typically moves a centre by 0.1 eV, or by 0.3 for an early metal's d and 0.7 for a metal's p."}, "notes": ["Our DFT code projects the states on free atoms' orbitals, made orthogonal by Löwdin's method, and our own script averages over energy, so counts and shares are approximate.", "A shell's centre is the mean energy of the middle 80% of its filled states, over all its element's atoms, and its marks are the means around their 10% and 90% points. Its count includes its share of the bonds, so a formally empty shell has one too.", "What a shell has below the lowest energy that is counted, as in the 2s bands of N, O and F, is left out, so its count can be short.", "Energies are from the valence-band top, and states are counted down to −12 eV. A shell may have gaps between its marks, so its centre is a mean and needn't be a level. Weight in a distant band can pull a mark far out, and the centre too.", "The shares of the highest filled and the lowest empty state are means over any states that are degenerate with them. Those within 0.3 eV can differ, since a flatter band nearby can outweigh that state.", "The rest of the states lies in shells that aren't named, such as most elements' outer s, or in no orbital, as between the atoms.", "The remaining notes are on the crystal's structure and ground state.", "In a crystal of molecules, the gap in r²SCAN+rVV10 was typically 35 to 45% narrower than by G₀W₀ in our tests."], "values": {"filled_shells": {"C 2p": {"electrons_per_atom": 2.9, "centre_eV": -4.39, "lower_mark_eV": -8.9, "upper_mark_eV": -1.1}, "H 1s": {"electrons_per_atom": 0.7, "centre_eV": -5.11, "lower_mark_eV": -9.5, "upper_mark_eV": -2.2}, "N 2p": {"electrons_per_atom": 3.6, "centre_eV": -3.09, "lower_mark_eV": -8.8, "upper_mark_eV": -0.5}}, "shares_within_0.3_eV_of_the_valence_band_top_percent": {"C 2p": 93, "N 2p": 5, "H 1s": 1, "the rest": 1}, "shares_within_0.3_eV_of_the_conduction_band_bottom_percent": {"C 2p": 79, "N 2p": 14, "H 1s": 2, "the rest": 5}, "shares_of_the_highest_filled_state_percent": {"C 2p": 94, "N 2p": 4, "H 1s": 1, "the rest": 1}, "shares_of_the_lowest_empty_state_percent": {"C 2p": 78, "N 2p": 14, "H 1s": 2, "the rest": 5}}, "structure": {"cell": {"a": 17.41, "b": 6.177, "c": 12.384, "beta": 93.88}, "sites": [["C", "4c", 0.0031, -0.0082, 0.3189], ["C", "4c", 0.0652, 0.922, 0.1482], ["C", "4c", 0.0724, 0.0436, 0.2555], ["C", "4c", 0.0835, 0.4194, 0.3406], ["C", "4c", 0.0948, 0.2857, 0.239], ["C", "4c", 0.1202, 0.3095, 0.4398], ["C", "4c", 0.1216, 0.3979, 0.5427], ["C", "4c", 0.1309, 0.6393, 0.8756], ["C", "4c", 0.1327, 0.5726, 0.7685], ["C", "4c", 0.1543, 0.5, 0.9597], ["C", "4c", 0.1542, 0.1063, 0.4265], ["C", "4c", 0.155, 0.0205, 0.3139], ["C", "4c", 0.1561, 0.283, 0.6308], ["C", "4c", 0.1571, 0.3639, 0.7434], ["C", "4c", 0.18, 0.2118, 0.2423], ["C", "4c", 0.1804, 0.2938, 0.9354], ["C", "4c", 0.1817, 0.2263, 0.8288], ["C", "4c", 0.1864, 0.0032, 0.5184], ["H", "4c", 0.003, 0.8199, 0.3396], ["H", "4c", 0.0013, 0.083, 0.3941], ["H", "4c", 0.0157, 0.9833, 0.0982], ["H", "4c", 0.022, 0.4448, 0.3508], ["H", "4c", 0.05, 0.0262, 0.7302], ["H", "4c", 0.0555, 0.7494, 0.1615], ["H", "4c", 0.0695, 0.3653, 0.1661], ["H", "4c", 0.0955, 0.5551, 0.5541], ["H", "4c", 0.109, 0.5803, 0.3328], ["H", "4c", 0.1116, 0.8018, 0.8931], ["H", "4c", 0.116, 0.9387, 0.1019], ["H", "4c", 0.1166, 0.6873, 0.7049], ["H", "4c", 0.1532, 0.5523, 0.0431], ["H", "4c", 0.1849, 0.8655, 0.3097], ["H", "4c", 0.1979, 0.1566, 0.1646], ["H", "4c", 0.2002, 0.1844, 0.9997], ["H", "4c", 0.2015, 0.0655, 0.8098], ["H", "4c", 0.213, 0.8446, 0.5115], ["H", "4c", 0.2231, 0.3222, 0.2792], ["N", "4c", 0.1878, 0.0875, 0.6175]], "relaxed_in": "r²SCAN+rVV10", "starting_structure": "a measured one from the Crystallography Open Database"}, "ground_state": {"method": "r²SCAN+rVV10", "program": "our DFT code", "energy_above_hull_meV_per_atom": 145, "magnetic_order": "none"}, "notes_on_the_results": {"notes": ["The remaining notes are on the crystal's structure and ground state.", "Its volume ends 6% smaller than in the measured structure from which it began. The calculation leaves out thermal and zero-point expansion."]}, "run_times": {"this_property": ["Our DFT code, r²SCAN+rVV10 single point with density of states (76 atoms, 75 k-points, 500-point k-mesh for the density of states): 6.0 min on 16 vCPUs (Intel Xeon)."]}}